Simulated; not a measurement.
{"formula": "Ca4Bi2S", "space_group": "I4_1/acd", "property": "electric field gradients and quadrupole couplings", "method": {"name": "r²SCAN+rVV10", "program": "dft", "known_error": "In our tests on 74 crystals, 83 quadrupole couplings of various elements lay typically 10% from the measured ones, and within 25% four times in five, though small ones can be far off."}, "notes": ["The gradients are for atoms at rest. Vzz is the tensor's principal value of largest size. A coupling is the size of eQVzz/h, for the isotope's tabulated quadrupole moment Q (Stone, IAEA, INDC(NDS)-0833, 2021, and for Bi arXiv:2503.19488). A site's number counts its element's sites in the structure's order. The gradients are calculated with harder PAW data than usual, which can change the gradients at elements other than Bi by about a tenth.", "Spin–orbit coupling is left out, which can move the gradients at and beside Bi. In our tests it moved some heavy elements' by next to nothing, and Bi's in Bi₂Se₃ by over half.", "The remaining notes are on the crystal's structure and ground state.", "Without spin–orbit coupling, the gap in r²SCAN+rVV10 of a compound of Pb, Bi or Po can be far wider than the real one, as it is in PbTe and Bi₂Te₃.", "With spin–orbit coupling a gap in r²SCAN+rVV10 is usually too narrow, so it needn't be nearer the real one than the gap without."], "caution": "The crystal's structure or ground state is in some doubt; see the notes after the results.", "structure": {"origin_choice": 2, "cell": {"a": 7.277, "c": 33.35}, "sites": [["Ca", "16d", 0, 0.25, 0.2884], ["Ca", "16f", 0.2235, 0.4735, 0.125], ["Bi", "16d", 0, 0.25, 0.056], ["S", "8a", 0, 0.25, 0.375]], "relaxed_in": "r²SCAN+rVV10", "starting_structure": "a calculated one from the Alexandria database"}, "values": {"sites": {"Ca1": {"Vzz_1e21_V_per_m2": -3.1, "asymmetry": 0.0, "isotope": "43Ca", "quadrupole_coupling_size_MHz": 3.06, "highest_NQR_line_MHz": 0.656}, "Ca2": {"Vzz_1e21_V_per_m2": -4.98, "asymmetry": 0.04, "isotope": "43Ca", "quadrupole_coupling_size_MHz": 4.91, "highest_NQR_line_MHz": 1.05}, "Bi": {"Vzz_1e21_V_per_m2": -25.7, "asymmetry": 0.67, "Vzz_axis": "along c (towards a neighbouring Ca)", "isotope": "209Bi", "quadrupole_coupling_size_MHz": 262, "highest_NQR_line_MHz": 42.0}, "S": {"Vzz_1e21_V_per_m2": 4.11, "asymmetry": 0.0, "isotope": "33S", "quadrupole_coupling_size_MHz": 6.89, "highest_NQR_line_MHz": 3.44}}}, "ground_state": {"method": "r²SCAN+rVV10", "program": "dft", "energy_above_hull_meV_per_atom": 64, "magnetic_order": "none"}, "notes_on_the_results": {"notes": ["By Löwdin's projections, Bi's p orbital along the axis of Vzz holds 1.46 electrons, and the two across it 1.41 each on average. These counts move charge from anions to cations, so they compare only between sites with like neighbours, and to about 0.03 electron. In our tests an imbalance of under 0.2 electron followed the gradient poorly.", "The remaining notes are on the crystal's structure and ground state.", "The ground state's band edges weren't searched for again with spin–orbit coupling, so its gap with that may be too wide."]}, "run_times": {"this_property": ["r²SCAN+rVV10 single point with electric field gradients (28 atoms, 75 k-points, 800 eV cutoff): 62 s on 16 vCPUs (Intel Xeon).", "r²SCAN+rVV10 single point (28 atoms, 75 k-points): 39 s on 16 vCPUs (Intel Xeon).", "Together these used 27 vCPU-minutes."]}}